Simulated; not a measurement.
{"formula": "Ga7AlP8", "space_group": "F-43m", "property": "point defect", "of": {"defect": "interstitial Ga"}, "method": {"name": "HSE06 supercell at one k-point, with the atoms held where r²SCAN left them after a search in PBEsol, and corrected for its size", "program": "VASP 6.6.1, with our DFT code for the band gap and the permittivities, and pydefect 0.10.1 for the correction", "known_error": "This sort of defect wasn't checked systematically, but donors' levels deeper than 0.1 eV were 0.3 eV from measured ones on average, and anion vacancies' 0.5 eV."}, "notes": ["Charges from +3 to +1 were calculated, in a supercell of 64 atoms whose images lie 10.9 Å apart. There, at one mean-value k-point, away from Γ, VASP relaxed five defect structures with PBEsol, and then, with r²SCAN, the best at each charge that the defect held. A relaxation stops, often at its first step in the second functional, once it is predicted to gain under 4 meV more in the first or 8 meV in the second, and that gain is counted. One that runs out of steps may have up to 50 meV left. The size correction (after Kumagai and Oba) uses a static permittivity of 11.2.", "Each charge's spin was chosen in PBEsol, at a k-point that splits degenerate levels, so a higher one may be the true one. Only its likeliest places were calculated, so a lower one may have been missed. Only the nearest neighbours are listed, so longer bonds may be left out.", "A shallow level's depth isn't the hybrid's own, since the model takes its mass and permittivity from the study in r²SCAN.", "The remaining notes are on the crystal's structure and ground state.", "The gap in r²SCAN is typically 20 to 30% too narrow, by our tests."], "caution": "Some of these results are doubtful; see the notes after them.", "structure": {"cell": {"a": 10.912}, "sites": [["Ga", "4a", 0, 0, 0], ["Ga", "24g", 0.0001, 0.25, 0.25], ["Al", "4b", 0.5, 0.5, 0.5], ["P", "16e", 0.375, 0.375, 0.375], ["P", "16e", 0.875, 0.875, 0.875]], "relaxed_in": "r²SCAN", "starting_structure": "an ordered model of a disordered alloy, made by putting other elements into a structure from the Materials Project or the Crystallography Open Database and relaxing it with the learned potential PET-OMat"}, "values": {"host_band_gap_eV": 2.27, "stable_charges": [3, 2, 1, 0], "further_charges_may_be_stable": true, "transition_levels": [{"charges": "+3/+2", "above_valence_band_eV": 0.33, "below_conduction_band_eV": 1.94}, {"charges": "+2/+1", "above_valence_band_eV": 0.68, "below_conduction_band_eV": 1.59}, {"charges": "+1/0", "above_valence_band_eV": 2.23, "below_conduction_band_eV": 0.04, "kind": "shallow donor"}]}, "ground_state": {"method": "r²SCAN", "program": "our DFT code", "energy_above_hull_meV_per_atom": 2, "magnetic_order": "none"}, "notes_on_the_results": {"notes": ["VASP then ran HSE06 on three of the defect's structures and on the perfect cell, with the atoms held. Those are the states that were stable in r²SCAN or might become so, and the hybrid hasn't tested any other charge. The valence-band top is the perfect cell's highest level, moved by r²SCAN's step from its k-point to the true top, and the gap of 2.3 eV is HSE06's by our DFT code.", "As the Fermi level rises through the gap, the defect's charge goes from +3 to +2, then +1, then 0. (+3/+2) lies 0.33 eV above the valence-band top and 1.94 eV below the conduction-band bottom. (+2/+1) lies 0.68 eV above the valence-band top and 1.59 eV below the conduction-band bottom. (+1/0) is shallow: no supercell had that charge, and a hydrogen-like model with a calculated band mass of 0.34 free-electron masses binds it by roughly 0.037 eV. No negative state was found to be stable in the gap.", "Counting from the valence-band top, the study from r²SCAN's energies, in the same gap, has (+3/+2) at 0.25 eV; (+2/+1) at 0.62 eV; (+1/0) shallow, about 0.037 eV from the conduction-band bottom by a hydrogen-like model.", "At a charge of +3, it has 4 P at 2.37 Å, 5 Ga at 2.87 to 2.90 Å and 1 Al at 2.87 Å. At a charge of +2, with one unpaired electron and 36% of the atoms' spin on one Ga, it has 4 P at 2.41 to 2.44 Å, 5 Ga at 2.85 Å and 1 Al at 2.85 Å. At a charge of +1, it has 4 P at 2.43 to 2.48 Å, 5 Ga at 2.82 to 2.85 Å and 1 Al at 2.84 Å.", "No run was made at a charge of 0, so a deeper state there isn't ruled out. No run was made at a negative charge, since the search stops where PBEsol shows no level of the defect's own for more electrons, so such a state isn't ruled out. Not every starting structure settled in the search for a distortion that traps an electron at a charge of +3, so a lower state at a charge of +2 may have been missed."]}, "run_times": {"this_property": ["Our DFT code, r²SCAN single point (16 atoms, 3×3×3 k-mesh): 6 s on 4 vCPUs (AMD EPYC).", "Our DFT code, HSE06 single point with band energies (16 atoms, 3×3×3 k-mesh, bands at 2 k-points): 29 s on 16 vCPUs (AMD EPYC).", "Our DFT code, r²SCAN single point with band energies (16 atoms, 4×4×4 k-mesh, bands at 4 k-points): 12 s on 4 vCPUs (AMD EPYC).", "Our DFT code, r²SCAN DFPT Γ-point phonons, permittivity and Born charges with their ground state (16 atoms, 4×4×4 k-mesh, 4×4×4 k-mesh for the density and further k-points of its own for the field's response): 49 s on 16 vCPUs (AMD EPYC).", "pydefect, finite-size charge corrections, 11 runs: 2 s each on 4 vCPUs (Intel Xeon), summing to 22 s.", "Its runs, timed or not, include those on the perfect crystal, and the semilocal search for the defect's structures."]}}